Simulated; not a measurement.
{"formula": "CaNiAl2", "space_group": "Cmcm", "property": "orbital make-up of the electronic states", "method": {"name": "r²SCAN, with Löwdin's projections of the states", "program": "our DFT code", "known_error": "In our tests on 61 crystals, our DFT code and VASP agreed within 0.05 eV on a centre and 1 point on a share nine times in ten, but another choice of orbitals often changes a share by 10 to 60% of itself, and typically moves a centre by 0.1 eV, or by 0.3 for an early metal's d and 0.7 for a metal's p."}, "notes": ["Our DFT code projects the states on free atoms' orbitals, made orthogonal by Löwdin's method, and our own script averages over energy, so counts and shares are approximate.", "A shell's centre is the mean energy of the middle 80% of its filled states, over all its element's atoms, and its marks are the means around their 10% and 90% points. Its count includes its share of the bonds, so a formally empty shell has one too.", "Energies are from the Fermi level, and states are counted down to −12 eV, or −17 for Al 3p. A shell may have gaps between its marks, so its centre is a mean and needn't be a level. Weight in a distant band can pull a mark far out, and the centre too.", "Densities of states are of both spins, and are converged to about 5%, except beside narrow peaks and in dips. Those at the Fermi level are averaged over about 0.1 eV, so beside a steep edge they take in its tail.", "The rest of the states lies in shells that aren't named, such as most elements' outer s, or in no orbital, as between the atoms. Most metals' empty p shells aren't projected on, so their neighbours' counts and shares take in part of that weight.", "The empty d shell of Ca is projected on for the shares, and not for the counts.", "The d shell of Ca is wide enough to take in part of the neighbours' states, so its weight at the Fermi level can be too high."], "values": {"filled_shells": {"Ni 3d": {"electrons_per_atom": 9.0, "centre_eV": -2.05, "lower_mark_eV": -3.1, "upper_mark_eV": -1.1}, "Al 3p": {"electrons_per_atom": 2.6, "centre_eV": -2.74, "lower_mark_eV": -6.3, "upper_mark_eV": -0.5}}, "states_at_the_fermi_level_per_eV_per_atom": 0.45, "mean_states_per_eV_per_atom_in_ranges_from_the_fermi_level": {"−1.5 to 0 eV": 0.63, "−0.3 to 0 eV": 0.46, "0 to 0.3 eV": 0.42, "0 to 1.5 eV": 0.31}, "shares_at_the_fermi_level_percent": {"Al 3p": 46, "Ca 3d": 21, "Ni 3d": 18, "the rest": 15}, "states_at_the_fermi_level_per_eV_per_atom_of_its_element": {"Ca 3d": 0.38, "Ni 3d": 0.33, "Al 3p": 0.42}}, "structure": {"cell": {"a": 4.048, "b": 10.452, "c": 7.042}, "sites": [["Ca", "4c", 0, 0.0503, 0.25], ["Ni", "4c", 0, 0.7799, 0.25], ["Al", "8f", 0, 0.3269, 0.0593]], "relaxed_in": "r²SCAN", "starting_structure": "a calculated one from the Alexandria database"}, "ground_state": {"method": "r²SCAN", "program": "our DFT code", "energy_above_hull_meV_per_atom": 0, "magnetic_order": "none"}, "notes_on_the_results": {"notes": ["Within 1.5 eV of the Fermi level the density of states, per eV and atom and averaged over about 0.1 eV, is highest (0.86) at −1.45 eV. Within 1.5 eV of the Fermi level it is lowest (0.18) at +1.25 eV."]}, "run_times": {"this_property": ["Our DFT code, r²SCAN single point with density of states, 2 runs (8 atoms, 500 k-points, 2,890-point k-mesh for the density of states): 20 to 21 s each on 16 vCPUs (AMD EPYC).", "Of these, the runs added for the analysis of the shells (methods run: r²SCAN) used 5.6 vCPU-minutes.", "Of these, the runs added for the analysis of the Fermi level (methods run: r²SCAN) used 5.3 vCPU-minutes.", "A calculation may also rest on runs that weren't added for it."]}}